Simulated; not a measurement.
{"property": "binding of a point defect to a dislocation", "host": "AlP", "host_structure": "zinc-blende", "dislocation": "30° Shockley partial", "burgers_vector": "1/6⟨112⟩, 2.24 Å long", "line": "⟨110⟩", "glide_plane": "{111}", "core": "P core", "form": "glide set, with its core atoms paired along the line", "defect": "O in place of P", "series": ["Substitutes for P, and its vacancy, at the 30° Shockley partial (P core) in AlP, by defect", "O in place of P at the dislocations of AlP, by dislocation"], "definition": "The defect's energy in the perfect crystal less that at its best place found at the core, each over the same cell without it, so that a positive value means attraction. The defect is defined by the atoms added and removed, and may take any shape. The main value has the Fermi level at the middle of each method's own gap, and on each side the charge that HSE06 makes stable there, among those found. The cores' own bands keep their filling.", "cell": "A periodic cell of 576 atoms, 15.5 Å long along the line, has two straight dislocations of opposite sign, joined by a ribbon of intrinsic stacking fault. Each lies 19 Å from the nearest other, and the cell was strained to cancel its mean stress, except along the line. The two cores are chemically unlike, and can carry opposite charges, which shifts each one's electrostatic potential. One dislocation takes the defect.", "method": "Plane-wave PAW DFT in our DFT code, at 0 K, with no vibrations or spin–orbit coupling. Every run has a cutoff of 330 eV (the middle of its fade, and below the program's default for many elements) and Gaussian smearing of 0.01 eV. r²SCAN relaxed the structures, at its own lattice. The values in HSE06 and a dielectric-dependent r²SCAN hybrid (13.6% exact exchange, which is 1/ε∞ in r²SCAN) are single points on those. Each supercell's energy follows our DFT code's search for lower electronic states, magnetic ones included. The reference is a perfect supercell of 576 atoms with the same length along the line. Forces are under 0.02 eV/Å, at the k-point (¼, ¼, ¼). Charged cells have Kumagai and Oba's correction, with r²SCAN's static permittivity (a mean of 9.5), and the two cells are aligned by the potential at the atoms farthest from the cores. A charge counts only where our own test finds its carriers bound to the defect, and not spread through the cell or along a core. A carrier that only a hybrid's own relaxation would trap is missed.", "search": "At the core the learned potential PET-MAD made 62 relaxations, from unlike sites and from random leaps. At each charge of the main search another learned potential relaxed 42 starts. DFT relaxed 21 structures: the lowest of those and some sites picked for their strain or bonding, and at other charges its own lowest and some with a bond opened. The perfect crystal was searched likewise, with 12 in DFT.", "known_errors": "This kind of calculation missed its small check against measurements. In Si, r²SCAN binds neutral O 44% and neutral B 90% more strongly than measured, and neutral Au 53% more weakly, though measurements average over sites. A weaker check of sites, mostly against images of nitride alloys, passed with 9 of 10: in eight cases in GaN, AlN and diamond (four from one experiment) r²SCAN puts the solute on the observed side of the core, as its size alone would, and in GaN it picks the dislocation that gathers more Al, but not the one that gathers more Mg. Binding energies in other hosts, and the charge levels, are unchecked. In 15 repeats, a cell with 1.8 times the atoms changed r²SCAN's binding by 0.025 eV (3%) on average, and by up to 0.08 eV (20%) for a charged dopant in GaAs. In 5, a longer line changed it by 0.016 eV (1%) on average. In 29 random cases, two searches from different seeds, one twice as wide and neither with exchanges of atoms, gave main values within 0.05 eV in 25. For a vacancy and an interstitial in SiC they differed by 0.6 and 0.7 eV (19 and 66%). In 6 cases the energy at some charge differed by over 0.1 eV, so the other charges and the levels are less sure. On 67 bindings in 14 semiconductors, r²SCAN in VASP differed by 0.024 eV (2%) on average, and at most by 0.18 eV (43%), for Cu in InP. That leaves out five in which VASP ended in another spin state, and those in which it gave no value. In 58 tests of r²SCAN, PBEsol and RPBE on small cells, these settings gave forces within 0.5% of those at 600 eV with the default cores.", "doubts": ["A charged defect's binding here includes the electrostatic potential of a charged line, which depends on the distance to the other core, and in a real crystal on its screening.", "Some of these results are doubtful; see the notes after them."], "charge": {"at_the_core": -1, "in_the_perfect_crystal": 1}, "binding_energy_eV": {"r²SCAN": 1.92, "HSE06": 1.63, "dielectric-dependent r²SCAN hybrid": 1.84}, "agreement": "All find attraction. They span 0.29 eV, or 16% of their mean size.", "by_charge": {"+1": {"r²SCAN at the core": "3 Al at 1.89–1.90 Å, 0.0 μB", "r²SCAN in the perfect crystal": "3 Al at 1.93 Å, 0.0 μB", "binding_eV": {"r²SCAN": 0.65, "HSE06": 0.63}}, "0": {"r²SCAN at the core": "3 Al at 1.85–1.90 Å, 1.0 μB, and metastable, as freeing carriers to a band gains 0.62 eV", "r²SCAN in the perfect crystal": "3 Al at 1.90–1.91 Å, 1.0 μB"}, "−1": {"r²SCAN at the core": "3 Al at 1.87–1.92 Å, 0.0 μB", "r²SCAN in the perfect crystal": "3 Al at 1.83–2.00 Å, 0.0 μB", "binding_eV": {"r²SCAN": 3.21, "HSE06": 3.11}}, "−3": {"r²SCAN at the core": "3 Al at 1.84–1.89 Å, 0.0 μB, but not stable while the clean core is neutral, so the core itself may hold these carriers", "r²SCAN in the perfect crystal": "leaves electrons in a band"}}, "charge_levels": {"about": "Transitions between the charges that count, in eV above the perfect crystal's valence edge, so with no shallow, hydrogen-like ones. HSE06 has only the charges that r²SCAN makes stable, or nearly so, in or near its gap, at the core or in the crystal. The core's are given only within the window in which the clean core stays neutral, as judged by the clean array's bands and by opening a bond to trap two carriers.", "r²SCAN": {"crystal's_gap": 1.92, "in_the_perfect_crystal": {"+1/0": 1.46, "0/−1": 1.75}, "window": [1.04, 1.38], "at_the_core": "none found", "binding_eV_with_the_Fermi_level_at_the_window's_ends": [2.08, 2.76]}, "HSE06": {"crystal's_gap": 2.28, "in_the_perfect_crystal": {"+1/0": 1.79, "0/−1": 1.97}, "window": [1.08, 1.72], "at_the_core": "none found", "binding_eV_with_the_Fermi_level_at_the_window's_ends": [1.51, 2.79]}}, "by_place": {"about": "r²SCAN's binding at each unlike place that it relaxed, with the charge +1 there and in the perfect crystal. It leaves out 4 where the defect didn't hold that charge or the other dislocation changed, which may be lower.", "columns": ["x from the core's middle (Å)", "y", "the clean site's volume (% over the crystal's)", "nearest atoms", "binding (eV)"], "rows": [[0.4, -4.0, -5.3, "3 Al at 1.89–1.90 Å", 0.65], [-3.4, 0.0, -4.5, "3 Al at 1.88–1.90 Å", 0.55], [9.6, 8.8, 0.0, "3 Al at 1.92–1.93 Å", 0.06, "between the dislocations"], [-2.6, 2.4, 6.1, "3 Al at 1.90–1.99 Å", -0.09]]}, "structures_in_r²SCAN": {"about": "Of the main states. Atoms are given in Å from the guest, with z along the line, and at the core y normal to {111}. The crystal's nearest neighbours are 2.37 Å apart. A Löwdin charge depends on its basis, and suits only a comparison of the two places.", "clean_core": {"period_ang": 7.75, "in_7.75_ang_of_line": {"rings_of_3_4_5_or_7_atoms": {"5": 3}, "atoms_without_their_four_usual_neighbours": {"P bonded to 3 Al and 1 P": 2}}, "shortest_and_longest_bonds_ang": {"Al–P": [2.32, 2.46], "P–P": [2.28, 2.28]}, "least_and_greatest_bond_angle_deg": [90, 125]}, "at_the_core": {"ang_from_the_core's_middle": 0.8, "side": "the extra half-plane's (compressed)", "clean_site's_Voronoi_volume_percent_over_the_crystal's": 0.6, "clean_site's_neighbours": {"Al": 3, "P": 1}, "electron's_potential_energy_at_the_clean_site_over_the_far_atoms'_eV": -0.97, "nearest_atoms": "3 Al at 1.87–1.92 Å", "ang_off_its_site": 0.89, "host_atoms_that_moved_over_0.3_bonds": 0, "Lowdin_charge_e": -0.81, "moment_added_to_the_cell_muB": 0.0, "charge_correction_eV": 0.08, "atoms": ["O 0.00 0.00 0.00", "Al 1.63 0.87 -0.27", "Al -0.06 -1.87 0.07", "Al -1.59 0.82 0.69", "P -0.24 0.20 3.27", "P -2.95 0.28 -1.43", "P 3.01 0.26 1.59", "P 0.95 -2.80 -1.90", "P 0.99 -2.89 1.92", "P -2.25 -2.82 0.29", "P 2.94 0.27 -2.20", "P 1.61 3.26 -0.70", "P -1.68 3.27 0.88", "P -3.27 0.30 2.36", "Al 1.89 1.04 3.52", "Al -2.06 1.04 -3.51", "Al 3.19 -2.10 1.79", "Al -3.33 -2.06 -1.64"]}, "in_the_perfect_crystal": {"nearest_atoms": "3 Al at 1.93 Å", "ang_off_its_site": 0.51, "host_atoms_that_moved_over_0.3_bonds": 0, "Lowdin_charge_e": -0.8, "moment_added_to_the_cell_muB": 0.0, "charge_correction_eV": 0.08, "atoms": ["O 0.00 0.00 0.00", "Al 0.34 -1.90 0.00", "Al -0.61 0.79 -1.66", "Al -0.61 0.79 1.66", "Al 3.22 1.14 0.00", "P -2.87 0.15 -1.90", "P -1.78 -2.96 0.00", "P -2.87 0.15 1.90", "P 1.54 -2.86 1.86", "P 1.54 -2.86 -1.86", "P -0.60 3.20 -1.86", "P -0.60 3.20 1.86", "P 0.47 0.17 3.74", "P 0.47 0.17 -3.74", "Al -4.03 0.95 0.00", "Al -2.91 -2.22 1.94", "Al -2.91 -2.22 -1.94"]}}, "notes_on_the_results": {"doubts": ["In r²SCAN the clean cell would itself take up charge at that Fermi level, so the neutral line isn't the true reference there."]}, "run_times": ["r²SCAN relaxation of the host alone in the dipole's cell, with a search for lower electronic states, in our DFT code (576 atoms): 26 s on one H100.", "a search of a defect's sites and shapes, with the learned potential PET-MAD, 2 runs (576 atoms): 225 to 323 s each on 16 vCPUs (AMD EPYC 9755).", "r²SCAN relaxation of the defect in the dipole's cell, with a search for lower electronic states, in our DFT code, 21 runs (576 atoms): 27 to 126 s each on one H100.", "relaxations with a learned potential, and not DFT, 8 runs (576 atoms): 5 to 10 s each on one shared H100.", "r²SCAN relaxation of the host after the guest has left, in the dipole's cell, with a search for lower electronic states, in our DFT code, 3 runs (576 atoms): 36 to 42 s each on one H100.", "HSE06 single point of the defect in the dipole's cell, with a search for lower electronic states, in our DFT code, 3 runs (576 atoms): 49 to 54 s each on one H100.", "HSE06 single point of the host alone in the dipole's cell, with a search for lower electronic states, in our DFT code (576 atoms): 45 s on one H100.", "r²SCAN relaxation of carriers that the clean core traps, in the dipole's cell, with a search for lower electronic states, in our DFT code, 2 runs (576 atoms): 28 to 35 s each on one H100.", "HSE06 single point of carriers that the clean core traps, in the dipole's cell, with a search for lower electronic states, in our DFT code (576 atoms): 48 s on one H100.", "dielectric-dependent r²SCAN hybrid single point of the defect in the dipole's cell, with a search for lower electronic states, in our DFT code (576 atoms): 83 s on one H100.", "dielectric-dependent r²SCAN hybrid single point of the host alone in the dipole's cell, with a search for lower electronic states, in our DFT code (576 atoms): 65 s on one H100.", "r²SCAN relaxation of the host alone in the perfect supercell, with a search for lower electronic states, in our DFT code (576 atoms): 24 s on one H100.", "r²SCAN relaxation of the defect in the perfect supercell, with a search for lower electronic states, in our DFT code, 12 runs (576 atoms): 25 to 61 s each on one H100.", "HSE06 single point of the defect in the perfect supercell, with a search for lower electronic states, in our DFT code, 3 runs (576 atoms): 50 s each on one H100.", "HSE06 single point of the host alone in the perfect supercell, with a search for lower electronic states, in our DFT code (576 atoms): 44 s on one H100.", "dielectric-dependent r²SCAN hybrid single point of the defect in the perfect supercell, with a search for lower electronic states, in our DFT code (576 atoms): 81 s on one H100.", "dielectric-dependent r²SCAN hybrid single point of the host alone in the perfect supercell, with a search for lower electronic states, in our DFT code (576 atoms): 68 s on one H100."]}